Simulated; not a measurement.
{"material": "amorphous SiO₂/largely crystalline HfO₂ with an oxide layer of 75% Tl and 25% Ti", "family": "dipole layers between amorphous silica and largely crystalline hafnia", "design": {"dopant": "Tl", "codopant": "Ti", "share": 25}, "added_cations_1e14_per_cm2": {"Ti": 1.81, "Tl": 5.44}, "method": "Learned potentials made this structure. NEP89 quenched the two films, and PET-MAD relaxed them, and then, with every mass set to 25 u, melted the middle of the stack at 5000 K, held it at 3200 K for 4.5 ps, cooled it to 1400 K in 9 ps and then to 100 K, and relaxed it. r²SCAN at 500 eV (PAW, Γ point, dipole correction) then relaxed it for up to 12 steps, towards 0.12 eV/Å. Atoms tagged 0 stayed where the potentials put them, and those tagged 2 moved as one body. The undoped stacks' and crystalline oxides' values were calculated beforehand in the DFT code, with the same PAW files. A threshold shift is the vacuum step of a blank, which is the same stack with a layer of HfO₂, less this stack's.", "check_against_measurements": "This method missed its check: for six elements, differences between mean shifts were 0.32 V off, where 0.25 was allowed and predicting no change gives 0.44. That supports a large change's direction, and not its size. The other quantities are unchecked. Measured with Ti alone, in other stacks: about +0.25 V for 1 nm of its oxide (Maeng et al., Applied Physics Letters 96, 082905, 2010). No measured shift was compared for Tl.", "limits": "There is no silicon channel, gate metal or fixed charge, and the layer was put at the interface by hand. The potentials have no explicit long-range electrostatics. PET-MAD's energies favour large dipoles more than r²SCAN's do, so it probably exaggerates differences between layers. The slab's free faces can set its gap. The melt's height is fixed by an assumed volume for each oxide, which the added thickness mostly repeats.", "note": "This is one small glass. Its step scatters from glass to glass by 0.6 to 1.2 V, depending on the layer, so only the mean of many is a prediction. A state's shares are as the DFT code divides it among the atoms, and another division would give other shares.", "zero_of_the_shifts": "The blank only adds HfO₂ to HfO₂, which should shift nothing, yet its vacuum step lies 0.26 ± 0.05 V from that of the stack with no layer, for an unknown cause. So the zero of these shifts is unsure by about that much, and those from the blank were mostly more negative than the measured ones.", "threshold_shift_of_all_cells_V": {"mean": -0.962, "standard_error": 0.072, "cells": 125, "mean_from_the_stack_with_no_layer": -0.69}, "r2SCAN": {"vacuum_step_hafnia_less_silica_eV": 0.517, "slab_gap_eV": 3.009, "highest_filled_state_shares": {"Si": 0.0, "O": 0.6, "Hf": 0.03, "Ti": 0.0, "Tl": 0.37}, "lowest_empty_state_shares": {"Si": 0.0, "O": 0.2, "Hf": 0.06, "Ti": 0.74, "Tl": 0.0}, "threshold_shift_V": -2.492, "largest_force_left_eV_per_angstrom": 0.104, "dopants": {"Ti": {"effective_coordination_number": 4.96, "oxygen_bond_angstrom": 1.934, "share_of_its_oxygens_on_Si": 0.0, "share_of_its_oxygens_on_Hf": 1.0}, "Tl": {"effective_coordination_number": 2.96, "oxygen_bond_angstrom": 2.532, "share_of_its_oxygens_on_Si": 0.07, "share_of_its_oxygens_on_Hf": 0.93}}, "Si_O_Si_bridges": 47, "oxygens_on_one_Si": 2, "O_O_bonds": 0}, "structure_from_the_learned_potentials": {"cell_angstrom": [10.5, 10.5, 29.0], "elements": "Si Si O O O Si O Si Si O O Si O O Si O O O O O O Si O O Si Si Si Si O O O Si O O O O Si O Si O O O O O Si O O O Si O O Si O Si O O Si O O O Si O Si O O O O O Si O Si O O O O Hf O Hf O Hf O O Hf O Hf Hf O O Hf O O O Hf O Hf O Hf O O O Hf O Hf O Hf Hf O Hf O O O O O O O O O O O O Hf O O O O Hf Hf O O Hf O O O Hf Hf Hf O Hf O O Hf O O O O O Ti Tl Tl O Tl O O Tl Ti Tl O Tl O", "tags": "011011000100011110110110101111011001110111111100100100111010000011000100212111112222122221121212211111221112212111212121221212121222212221112211111111111111111", "positions_angstrom": [[5.265, 9.789, 6.209], [7.568, 5.763, 9.22], [2.478, 7.415, 11.775], [4.364, 3.748, 6.614], [8.7, 5.39, 10.359], [1.855, 4.347, 14.101], [2.082, 4.79, 7.265], [4.171, 7.804, 8.223], [0.012, 1.104, 6.936], [1.437, 0.574, 12.201], [4.382, 6.175, 7.942], [0.307, 8.926, 5.945], [2.952, 1.602, 7.419], [3.581, 7.514, 18.181], [9.295, 8.307, 11.411], [8.325, 3.687, 13.124], [6.718, 5.523, 12.304], [5.263, 8.869, 7.587], [10.084, 3.334, 11.218], [9.68, 9.765, 11.948], [6.665, 4.502, 8.735], [3.826, 8.169, 11.362], [1.792, 2.931, 9.161], [0.81, 10.486, 6.048], [0.048, 0.191, 12.973], [8.231, 9.89, 6.182], [1.2, 6.515, 12.112], [6.566, 6.962, 11.605], [3.057, 3.954, 13.036], [9.563, 1.483, 13.012], [0.596, 0.721, 8.434], [6.957, 3.927, 12.3], [0.487, 3.517, 13.743], [3.448, 6.298, 5.574], [4.139, 8.991, 5.283], [7.78, 7.984, 11.916], [2.886, 0.514, 11.526], [6.966, 3.131, 10.85], [2.056, 1.378, 8.752], [3.702, 9.678, 11.912], [9.366, 8.216, 9.792], [0.332, 10.228, 14.458], [6.542, 6.758, 9.995], [5.628, 3.32, 13.034], [10.162, 4.666, 10.314], [3.842, 1.701, 12.03], [1.498, 8.148, 5.154], [10.365, 4.466, 8.741], [9.792, 3.04, 12.783], [6.758, 9.815, 5.523], [2.825, 8.132, 7.364], [5.834, 3.445, 9.678], [8.307, 6.558, 8.034], [2.994, 7.885, 5.757], [3.991, 8.11, 9.774], [2.784, 0.551, 9.911], [4.219, 3.257, 12.185], [8.932, 0.849, 6.573], [10.325, 7.349, 12.212], [9.318, 9.075, 5.256], [3.603, 5.219, 6.834], [0.397, 2.699, 6.826], [4.455, 2.186, 7.221], [5.073, 0.924, 6.384], [4.562, 3.866, 10.672], [0.927, 5.495, 10.888], [5.297, 2.321, 8.62], [10.45, 8.149, 7.363], [1.056, 3.74, 7.935], [5.154, 7.582, 12.079], [9.045, 8.014, 8.193], [8.076, 9.159, 7.615], [2.073, 5.714, 23.786], [0.401, 7.52, 18.268], [9.069, 5.714, 23.783], [5.556, 3.372, 18.647], [7.163, 9.964, 18.083], [3.694, 5.99, 19.694], [9.574, 1.921, 16.89], [7.256, 0.682, 19.711], [9.062, 2.904, 23.842], [2.068, 0.463, 23.792], [0.32, 1.755, 23.42], [0.324, 0.502, 21.837], [0.313, 0.294, 16.453], [9.075, 9.593, 22.323], [9.074, 0.465, 23.794], [0.319, 3.228, 22.034], [3.821, 7.004, 23.419], [7.77, 7.485, 14.96], [7.342, 4.642, 18.14], [5.57, 8.153, 23.846], [7.378, 6.012, 19.669], [5.566, 0.463, 23.779], [9.149, 8.606, 18.629], [7.328, 0.496, 21.836], [2.072, 4.341, 22.315], [9.326, 1.809, 19.761], [2.032, 7.16, 20.012], [2.063, 9.907, 20.171], [3.692, 0.872, 19.685], [5.54, 7.032, 19.796], [9.066, 4.339, 22.317], [7.307, 5.75, 21.837], [0.41, 5.884, 19.69], [5.483, 8.6, 18.496], [0.206, 10.225, 18.478], [5.564, 4.343, 22.319], [2.073, 2.906, 23.843], [0.382, 4.342, 18.117], [2.071, 8.156, 23.845], [1.821, 9.266, 16.802], [5.477, 1.87, 20.04], [5.657, 9.832, 20.2], [7.325, 8.474, 22.034], [7.119, 0.083, 14.736], [5.566, 5.712, 23.797], [7.448, 7.489, 18.143], [3.809, 0.494, 21.831], [1.807, 1.911, 19.436], [5.572, 9.585, 22.316], [5.563, 2.904, 23.843], [3.871, 4.687, 18.102], [3.822, 8.47, 22.026], [3.877, 9.98, 18.324], [3.816, 1.754, 23.413], [2.206, 3.377, 17.585], [3.818, 3.218, 22.018], [3.966, 2.209, 18.029], [7.32, 7.003, 23.421], [0.324, 8.474, 22.024], [0.325, 5.751, 21.832], [7.313, 3.224, 22.024], [9.034, 3.26, 18.383], [0.324, 7.007, 23.415], [2.072, 9.592, 22.317], [3.825, 5.747, 21.835], [7.354, 9.095, 15.956], [8.886, 9.812, 20.227], [5.483, 8.52, 16.456], [7.316, 1.757, 23.415], [9.076, 8.154, 23.846], [1.747, 1.715, 16.585], [9.081, 4.527, 20.125], [9.294, 9.244, 16.619], [7.214, 2.188, 18.299], [0.422, 0.822, 19.908], [3.255, 7.514, 15.635], [6.734, 0.165, 12.454], [2.094, 4.641, 20.176], [6.298, 5.862, 15.722], [2.247, 4.273, 15.64], [9.133, 7.026, 19.978], [7.342, 2.238, 15.615], [2.075, 8.643, 18.558], [3.893, 0.482, 15.964], [1.473, 5.853, 13.554], [10.112, 7.02, 15.523], [5.579, 4.585, 20.204]]}, "structure_after_r2SCAN": {"cell_angstrom": [10.5, 10.5, 29.0], "elements": "Si Si O O O Si O Si Si O O Si O O Si O O O O O O Si O O Si Si Si Si O O O Si O O O O Si O Si O O O O O Si O O O Si O O Si O Si O O Si O O O Si O Si O O O O O Si O Si O O O O Hf O Hf O Hf O O Hf O Hf Hf O O Hf O O O Hf O Hf O Hf O O O Hf O Hf O Hf Hf O Hf O O O O O O O O O O O O Hf O O O O Hf Hf O O Hf O O O Hf Hf Hf O Hf O O Hf O O O O O Ti Tl Tl O Tl O O Tl Ti Tl O Tl O", "tags": "011011000100011110110110101111011001110111111100100100111010000011000100212111112222122221121212211111221112212111212121221212121222212221112211111111111111111", "positions_angstrom": [[5.265, 9.789, 6.209], [7.553, 5.777, 9.222], [2.682, 7.093, 11.757], [4.364, 3.748, 6.614], [8.674, 5.393, 10.358], [1.754, 4.238, 14.05], [2.082, 4.79, 7.265], [4.171, 7.804, 8.223], [0.012, 1.104, 6.936], [1.325, 0.731, 12.111], [4.382, 6.175, 7.942], [0.307, 8.926, 5.945], [2.952, 1.602, 7.419], [3.318, 7.359, 17.938], [9.37, 8.307, 11.369], [8.259, 3.749, 13.091], [6.584, 5.521, 12.234], [5.263, 8.869, 7.587], [9.981, 3.28, 11.161], [9.639, 9.826, 11.771], [6.665, 4.502, 8.735], [3.829, 8.134, 11.366], [1.796, 2.93, 9.153], [0.81, 10.486, 6.048], [-0.054, 0.235, 12.851], [8.231, 9.89, 6.182], [1.255, 6.444, 12.094], [6.601, 6.995, 11.603], [2.951, 3.876, 12.961], [9.377, 1.46, 12.935], [0.596, 0.721, 8.434], [6.875, 3.94, 12.29], [0.395, 3.414, 13.669], [3.448, 6.298, 5.574], [4.139, 8.991, 5.283], [7.902, 7.892, 11.921], [2.791, 0.504, 11.514], [6.932, 3.133, 10.846], [2.056, 1.378, 8.752], [3.42, 9.584, 11.936], [9.404, 8.188, 9.758], [0.231, 10.172, 14.29], [6.55, 6.806, 9.98], [5.549, 3.311, 13.001], [10.113, 4.634, 10.309], [3.829, 1.635, 11.992], [1.498, 8.148, 5.154], [10.365, 4.466, 8.741], [9.672, 3.011, 12.73], [6.758, 9.815, 5.523], [2.825, 8.132, 7.364], [5.815, 3.449, 9.68], [8.307, 6.558, 8.034], [2.994, 7.885, 5.757], [3.981, 8.135, 9.765], [2.777, 0.53, 9.89], [4.152, 3.209, 12.149], [8.932, 0.849, 6.573], [10.526, 7.486, 12.135], [9.318, 9.075, 5.256], [3.603, 5.219, 6.834], [0.397, 2.699, 6.826], [4.455, 2.186, 7.221], [5.073, 0.924, 6.384], [4.511, 3.835, 10.64], [0.875, 5.439, 10.894], [5.297, 2.321, 8.62], [10.45, 8.149, 7.363], [1.056, 3.74, 7.935], [5.255, 7.773, 12.047], [9.045, 8.014, 8.193], [8.076, 9.159, 7.615], [1.784, 5.584, 23.547], [0.112, 7.367, 18.044], [8.78, 5.584, 23.544], [5.291, 3.22, 18.449], [6.913, 9.807, 17.85], [3.436, 5.866, 19.466], [9.247, 1.768, 16.636], [6.981, 0.534, 19.478], [8.773, 2.774, 23.603], [1.779, 0.333, 23.553], [0.031, 1.625, 23.181], [0.035, 0.372, 21.598], [0.03, 0.18, 16.284], [8.787, 9.463, 22.084], [8.785, 0.335, 23.555], [0.03, 3.098, 21.795], [3.532, 6.874, 23.179], [7.481, 7.232, 14.756], [7.066, 4.496, 17.889], [5.282, 8.024, 23.606], [7.098, 5.874, 19.435], [5.278, 0.333, 23.54], [8.865, 8.474, 18.407], [7.04, 0.366, 21.597], [1.783, 4.211, 22.076], [9.079, 1.692, 19.51], [1.756, 7.024, 19.78], [1.791, 9.763, 19.928], [3.457, 0.7, 19.471], [5.271, 6.92, 19.559], [8.777, 4.209, 22.078], [7.018, 5.62, 21.597], [0.112, 5.763, 19.454], [5.214, 8.467, 18.247], [-0.103, 10.094, 18.271], [5.275, 4.214, 22.08], [1.784, 2.776, 23.604], [0.066, 4.209, 17.891], [1.782, 8.026, 23.605], [1.533, 9.121, 16.601], [5.219, 1.747, 19.845], [5.341, 9.724, 19.939], [7.036, 8.344, 21.794], [6.964, -0.16, 14.423], [5.277, 5.582, 23.558], [7.175, 7.33, 17.89], [3.52, 0.364, 21.592], [1.562, 1.778, 19.276], [5.283, 9.455, 22.076], [5.275, 2.774, 23.604], [3.64, 4.538, 17.917], [3.533, 8.34, 21.787], [3.589, 9.824, 18.077], [3.527, 1.624, 23.173], [1.954, 3.262, 17.54], [3.529, 3.088, 21.779], [3.712, 2.044, 17.837], [7.031, 6.873, 23.181], [0.035, 8.344, 21.784], [0.036, 5.621, 21.592], [7.025, 3.094, 21.785], [8.745, 3.135, 18.151], [0.035, 6.878, 23.175], [1.784, 9.462, 22.078], [3.536, 5.617, 21.596], [7.116, 8.879, 15.697], [8.585, 9.682, 19.992], [5.223, 8.402, 16.207], [7.028, 1.627, 23.175], [8.787, 8.024, 23.607], [1.44, 1.599, 16.507], [8.779, 4.404, 19.882], [9.045, 9.069, 16.369], [6.938, 2.03, 18.074], [0.155, 0.703, 19.696], [3.007, 7.526, 15.377], [6.696, 0.11, 12.189], [1.816, 4.489, 19.867], [5.913, 5.701, 15.58], [2.122, 4.122, 15.578], [8.842, 6.91, 19.758], [7.071, 2.01, 15.416], [1.824, 8.497, 18.348], [3.524, 0.421, 15.762], [1.36, 5.752, 13.535], [9.821, 6.735, 15.456], [5.321, 4.474, 19.972]]}, "run_times": ["melt and quench of 2 cells with the learned potential PET-MAD, 64 runs (159 atoms): 1,997 to 5,311 s each on 4 vCPUs (AMD EPYC, Intel Xeon).", "r²SCAN relaxation, 125 runs (159 atoms): 112 to 1,273 s each on 16 vCPUs (AMD EPYC, Intel Xeon).", "HSE06 single point, 4 runs (159 atoms): 459 to 720 s each on 16 vCPUs (AMD EPYC)."]}